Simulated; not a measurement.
{"formula": "Mo3Te4", "space_group": "R-3", "property": "lattice thermal conductivity", "of": {"temperature_K": 300}, "method": {"name": "the phonons' Boltzmann equation with three-phonon, four-phonon and isotope scattering but none by electrons, and wave-like tunnelling between branches, on forces from r²SCAN", "program": "The DFT code, phono3py 4.13 and FourPhonon 1.3, with our own scripts for the force constants", "known_error": "In our test on six metals, against the lattice's part in published calculations that have the electrons' scattering, three came within 15% and three were about 2 to 4 times too high, and four carbides and nitrides that we checked for their high values were 4 to 9 times too high."}, "notes": ["The conductivity is a mean over directions, for the perfect lattice as it is at 0 K, whether or not that survives to this temperature.", "The force constants were fitted to the forces in 100 randomly displaced supercells, without the long-range forces of Born charges, which need a gap.", "In r²SCAN the crystal has no gap, or one of under 0.1 eV. Heat that electrons carry, which is most of a good metal's, is left out, and so is their scattering of phonons. In our test, InAs, InSb and black phosphorus, whose calculated gaps are under 0.1 eV, came within 13% of their measured conductivities. Cu, TiC and θ-TaN came within 15% of the lattice's part in published calculations that have that scattering, but W was 4 times as high. Al was about 2 to 3.5 times as high as published even without it. TiN, HfN, TaC and NbC, which were checked for their high values, were 4 to 9 times as high as published lattice parts.", "The strongest bonds set the cubic forces' share, which says little of a loosely held atom.", "The carriers' medians are weighted by the heat that each mode carries, and that of the free path needn't be the product of the other two. These medians follow whichever modes still carry the heat, so more scattering can raise them.", "Branches are counted from the lowest at each wavevector.", "The phonons' mesh has 735 wavevectors, and a listed mode's share of the heat is that of all its equivalent wavevectors together. The modes nearest Γ also stand for the longer waves that the mesh misses, so their shares, and those of the lowest frequencies, depend on the mesh.", "Tunnelling between branches is in the conductivity, and is left out of the shares of the heat and of the medians.", "The grains' walls are taken to scatter every phonon. The values by axis within one grain have the bulk crystal's tunnelling.", "An element's sites are numbered in the order in which the structure lists them.", "The heat capacity and the diffusivity too are the vibrations' alone.", "The supercells' electrons are smeared by 0.2 eV, which weakens any anomaly that comes from the Fermi surface.", "Wavevectors q are in the reciprocal axes of the conventional cell.", "The values leave out spin–orbit coupling."], "caution": "The crystal's structure or ground state is in some doubt; see the notes after the results.", "structure": {"cell": {"a": 10.367, "c": 11.922}, "sites": [["Mo", "18f", 0.0132, 0.155, 0.4049], ["Te", "6c", 0, 0, 0.2149], ["Te", "18f", 0.0091, 0.371, 0.2536]], "relaxed_in": "r²SCAN", "starting_structure": "a measured one from the Crystallography Open Database"}, "values": {"conductivity_W_per_m_K": 4.7, "conductivity_by_axis_W_per_m_K": {"a": 4.8, "b": 4.8, "c": 4.7}, "isotopically_pure_conductivity_W_per_m_K": 4.8, "conductivity_in_100_nm_grains_W_per_m_K": 2.2, "conductivity_by_axis_within_one_100_nm_grain_W_per_m_K": {"a": 2.2, "b": 2.2, "c": 2.1}, "frequency_below_which_heat_is_carried_in_100_nm_grains_cm-1": {"50%": 31, "90%": 58}, "percent_of_heat_by_the_lowest_three_branches_in_100_nm_grains": 89, "lattice_thermal_diffusivity_mm2_per_s": 3.2, "isochoric_heat_capacity_MJ_per_m3_K": 1.49, "heat_carriers": {"median_free_path_nm": 110, "median_speed_km_per_s": 2.2, "median_lifetime_ps": 51, "percent_of_heat_capacity_that_carries_half_the_heat": 0.65}, "frequency_below_which_heat_is_carried_cm-1": {"50%": 23, "90%": 46}, "percent_of_heat_by_frequency_cm-1": {"0 to 10": 8, "10 to 20": 32, "20 to 30": 26, "30 to 40": 18, "40 to 50": 8, "50 to 60": 4, "over 60": 4}, "percent_of_heat_by_branch": {"1": 39, "2": 35, "3": 22, "4": 1, "5": 1, "6": 1, "7 to 42": 3}, "modes_that_carry_the_most_heat": [{"branch": 2, "at": "q = (1/7, 0, 0)", "equivalent_wavevectors": 6, "frequency_cm-1": 10, "speed_km_per_s": 3.1, "lifetime_ps": 190, "percent_of_heat": 6.4}, {"branch": 1, "at": "q = (1/7, 0, 0)", "equivalent_wavevectors": 6, "frequency_cm-1": 7, "speed_km_per_s": 2.7, "lifetime_ps": 240, "percent_of_heat": 6.0}, {"branch": 3, "at": "q = (1/7, 0, 0)", "equivalent_wavevectors": 6, "frequency_cm-1": 16, "speed_km_per_s": 3.3, "lifetime_ps": 120, "percent_of_heat": 4.3}, {"branch": 2, "at": "q = (1/7, 0, 1/5)", "equivalent_wavevectors": 6, "frequency_cm-1": 11, "speed_km_per_s": 1.9, "lifetime_ps": 220, "percent_of_heat": 2.6}, {"branch": 2, "at": "q = (0, 1/7, 1/5)", "equivalent_wavevectors": 6, "frequency_cm-1": 17, "speed_km_per_s": 3.0, "lifetime_ps": 85, "percent_of_heat": 2.4}, {"branch": 3, "at": "q = (0, 1/7, 1/5)", "equivalent_wavevectors": 6, "frequency_cm-1": 22, "speed_km_per_s": 3.2, "lifetime_ps": 66, "percent_of_heat": 2.1}, {"branch": 1, "at": "q = (0, 1/7, 1/5)", "equivalent_wavevectors": 6, "frequency_cm-1": 10, "speed_km_per_s": 1.9, "lifetime_ps": 180, "percent_of_heat": 2.0}, {"branch": 3, "at": "q = (0, 0, 1/5)", "equivalent_wavevectors": 2, "frequency_cm-1": 15, "speed_km_per_s": 2.6, "lifetime_ps": 190, "percent_of_heat": 1.8}], "heat_capacity_weighted_anharmonic_linewidth_percent_of_frequency": 1.4, "cubic_forces_at_classical_thermal_displacements_percent_of_harmonic": 18, "four_phonon_percent_of_heat_carrying_phonons_scattering": 3, "tunnelling_percent_of_conductivity": 2}, "ground_state": {"method": "r²SCAN", "program": "dft", "energy_above_hull_meV_per_atom": 0, "magnetic_order": "none"}, "notes_on_the_results": {"notes": ["The conductivity would be 3% higher without four-phonon scattering, and unchanged in the relaxation-time approximation.", "Our own correction for the longest sound waves, which phono3py's mesh samples poorly, gives 13% of the conductivity.", "Tunnelling isn't calculated again for the mean values without four-phonon scattering, with one isotope of each element and in grains, but is held at 0.09 W/(m K).", "By the fitted force constants, the lowest optical mode at Γ is 62 cm⁻¹, with 86% of its kinetic energy on Te (85% on Te2) and 14% on Mo; and the lowest mode of the waves that double the cell, at q = (1/2, 0, 1/2), is 19 cm⁻¹, moving the atoms mostly perpendicular to c, with 64% of its kinetic energy on Te (46% on Te2 and 18% on Te1) and 36% on Mo. Under 40 cm⁻¹ the fit can be off by tens of cm⁻¹, and can hide a weak instability.", "A separate calculation of its harmonic spectrum, by frozen waves, found no imaginary mode at its own wavevectors.", "The remaining notes are on the crystal's structure and ground state.", "Its volume ends 6% larger than in the measured structure from which it began, which is beyond the usual error."]}, "run_times": {"this_property": ["Drawing of randomly displaced supercells: 2 s on 4 vCPUs (AMD EPYC).", "r²SCAN single point, 104 runs: from 25 s (42 atoms, 18 k-points) to 2.4 min (70 atoms, 36 k-points) on 16 vCPUs (AMD EPYC), summing to 92 min.", "phono3py and FourPhonon, phonon Boltzmann transport with three-phonon scattering and randomly sampled four-phonon processes, after a fit of force constants to given forces (14 atoms, 735 three-phonon q-points): 6.2 min on 16 vCPUs (AMD EPYC).", "Together these used 26 vCPU-hours."]}}